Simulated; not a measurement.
{"formula": "RbHgMnCl5", "space_group": "C2/c", "property": "relaxed structure and formation energy", "method": {"name": "r²SCAN+U+rVV10 (U = 1.7 eV on Mn)", "program": "dft", "known_error": "On oxides and halides with a U in our tests, it missed measured formation enthalpies by 0.03 eV per atom and volumes by 2% on average. Its competing phases and elements may have used any of our builds. Put on one zero, their energies agreed within 0.13 meV per atom in nine of ten, but about one magnetic run in fifty ended in another state."}, "notes": ["A learned potential took the relaxation's first steps, and DFT finished it. No distortion of lower symmetry was looked for, except any that an order of spins or orbitals brings, so the crystal may be unstable against one.", "The values with spin–orbit coupling rest on a further run, with no atom moved and the spins started along c. All the others leave it out.", "The hull is built from a list of measured and predicted phases of these elements, in the same method. Most of those were relaxed by a learned potential and then loosely by DFT, which in a few left the potential's cell as it was.", "The energies of the metals with a U, and of O₂, F₂ and Cl₂, each have a shift that is fitted to measured formation enthalpies.", "A label such as Cl1 counts that element's sites, in the structure's order.", "The formation energy is relative to bcc Rb, solid Hg, Mn's fitted energy and Cl₂'s fitted energy.", "Our list of phases has no other structure of this formula, so none was compared.", "Its gap is called direct or indirect in the zone of the magnetic cell, which is twice as large as the crystal's primitive cell and folds its bands.", "In our tests on five chlorides and bromides, the gap in r²SCAN with a U was up to 1.5 eV too narrow.", "r²SCAN+U+rVV10 can choose the wrong magnetic order, or give one to a crystal that really has none."], "values": {"formation_energy_eV_per_atom": -1.439, "energy_above_hull_meV_per_atom": 60, "band_gap_eV": 2.24, "gap_is_direct": true, "least_direct_gap_eV": 2.24, "density_g_per_cm3": 3.76, "volume_Å3_per_atom": 28.59, "magnetic_order": "antiferromagnetic", "kind_of_order_is_decided_in_this_method": true, "net_moment_μB_per_formula_unit": 0.0, "formation_energy_with_spin_orbit_eV_per_atom": -1.434, "band_gap_with_spin_orbit_eV": 2.23, "dimensions_of_bonding": 3, "is_polar": false, "nearest_neighbours_Å": {"Mn–Cl": 2.36, "Hg–Cl": 2.5, "Rb–Cl": 3.2}, "neighbours": {"Rb": "9 Cl at 3.20 to 3.71 Å", "Hg": "6 Cl (2 at 2.50, 2 at 2.76 and 2 at 2.84 Å)", "Mn": "4 Cl (2 at 2.36 and 2 at 2.38 Å) [MnCl₄ tetrahedron, angles 103 to 116°]", "Cl1": "2 Hg at 2.50 Å (131° apart) and 1 Rb at 3.29 Å", "Cl2": "1 Mn at 2.36 Å, 1 Hg at 2.76 Å (Mn–Cl–Hg 121°) and 2 Rb at 3.20 and 3.56 Å", "Cl3": "1 Mn at 2.38 Å, 1 Hg at 2.84 Å (Mn–Cl–Hg 131°) and 2 Rb at 3.32 and 3.71 Å"}, "lowest_mixture_of_other_formulas": [{"formula": "RbMnCl3", "space_group": "P6_3/mmc", "share_of_atoms": 0.5, "formation_energy_eV_per_atom": -1.933, "structure_is_from": "the Materials Project"}, {"formula": "RbHg5Cl11", "space_group": "C2/m", "share_of_atoms": 0.425, "formation_energy_eV_per_atom": -0.964, "structure_is_from": "the Materials Project"}, {"formula": "MnCl2", "space_group": "R-3m", "share_of_atoms": 0.075, "formation_energy_eV_per_atom": -1.635, "structure_is_from": "the Materials Project"}], "energy_above_that_mixture_meV_per_atom": 60}, "structure": {"cell": {"a": 8.829, "b": 12.199, "c": 9.096, "beta": 110.92}, "sites": [["Rb", "4e", 0, 0.3538, 0.25], ["Hg", "4a", 0, 0, 0], ["Mn", "4e", 0, 0.6847, 0.25], ["Cl", "4e", 0, 0.0845, 0.25], ["Cl", "8f", 0.1213, 0.2046, 0.6102], ["Cl", "8f", 0.1809, 0.4265, 0.9518]], "relaxed_in": "r²SCAN+U+rVV10 (U = 1.7 eV on Mn)", "before_relaxation": {"source": "a calculated one from the Alexandria database", "space_group": "C2/c", "cell": {"a": 9.069, "b": 12.432, "c": 9.437, "beta": 111.75}, "sites": [["Rb", "4e", 0, 0.3487, 0.25], ["Hg", "4a", 0, 0, 0], ["Mn", "4e", 0, 0.6867, 0.25], ["Cl", "4e", 0, 0.0788, 0.25], ["Cl", "8f", 0.1124, 0.2062, 0.6104], ["Cl", "8f", 0.1788, 0.427, 0.9343]]}}, "notes_on_the_results": {"notes": ["Through its 6 Cl, Hg shares corners with 2 Hg (Hg–Cl–Hg 131°) and 4 Mn. Through its 4 Cl, Mn shares corners with 4 Hg. That count leaves out Rb.", "Occupations of the d shells' natural orbitals, out of 1 for each spin, with U = 1.7 eV on Mn: Mn, majority 1.00 × 2, 0.99 × 3 and minority 0.08, 0.07 × 2, 0.04, 0.03."]}, "run_times": {"relaxation_and_ground_state": ["The learned potential PET-OMat, first guess at the structure, which DFT may not use (16 atoms): 8 s on 4 vCPUs (Intel Xeon).", "r²SCAN+U+rVV10 single point, 11 runs (spin-polarised): from 6 s (32 atoms, 12 k-points, light settings) to 29 s (32 atoms, 48 k-points) on 16 vCPUs, summing to 2.7 min.", "r²SCAN+U+rVV10 single point, 4 runs (16 atoms, spin-polarised, light settings): from 22 s (18 k-points) to 34 s (16 k-points) on 4 vCPUs (Intel Xeon), summing to 1.9 min.", "r²SCAN+U+rVV10 relaxation (16 atoms, 3×3×3 k-mesh, spin-polarised, 6 steps): 9 s on 16 vCPUs (AMD EPYC).", "r²SCAN+U+rVV10 single point with band energies, 3 runs (32 atoms, spin-polarised): from 12 s (8 k-points, bands at 11 k-points) to 3.8 min (48 k-points, bands at 55 k-points) on 16 vCPUs, summing to 4.5 min.", "r²SCAN+U+rVV10+SOC single point with band energies (32 atoms, 8 k-points, bands at 11 k-points): 99 s on 16 vCPUs (Intel Xeon).", "Together these used 2.6 vCPU-hours."]}}